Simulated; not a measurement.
{"formula": "K2ReH9", "space_group": "P-62m", "property": "relaxed structure and formation energy", "method": {"name": "r²SCAN", "program": "dft", "known_error": "On compounds other than oxides and halides in our tests, it missed measured formation enthalpies by 0.06 eV per atom and volumes by 1.6% on average. Its competing phases and elements may have used one too. Put on one zero, their energies agreed within 0.13 meV per atom in nine of ten, but about one magnetic run in fifty ended in another state."}, "notes": ["A learned potential took the relaxation's first steps, and DFT finished it. No distortion of lower symmetry was looked for, except any that an order of spins or orbitals brings, so the crystal may be unstable against one.", "The values with spin–orbit coupling rest on a further run, with no atom moved. All the others leave it out.", "The hull is built from a list of measured and predicted phases of these elements, in the same method. Most of those were relaxed by a learned potential and then loosely by DFT, which in a few left the potential's cell as it was.", "In our tests the cohesive energies of 22 transition metals missed by 0.4 eV per atom on average, and a compound carries its elements' errors in proportion.", "The formation energy leaves out zero-point energy, which matters with so much hydrogen.", "A label such as K1 counts that element's sites, in the structure's order.", "The formation energy is relative to bcc K, hcp Re and H₂ molecules.", "Our list of phases has no other structure of this formula, so none was compared.", "The gap in r²SCAN is typically 20 to 30% too narrow, by our tests.", "With spin–orbit coupling a gap in r²SCAN is usually too narrow, so it needn't be nearer the real one than the gap without."], "values": {"formation_energy_eV_per_atom": -0.326, "energy_above_hull_meV_per_atom": 0, "cohesive_energy_eV_per_atom": 2.85, "band_gap_eV": 5.66, "gap_is_direct": false, "least_direct_gap_eV": 5.75, "density_g_per_cm3": 3.16, "volume_Å3_per_atom": 11.99, "magnetic_order": "none", "formation_energy_with_spin_orbit_eV_per_atom": -0.319, "band_gap_with_spin_orbit_eV": 5.55, "least_direct_gap_with_spin_orbit_eV": 5.65, "dimensions_of_bonding": 3, "is_polar": false, "nearest_neighbours_Å": {"Re–H": 1.67, "K–H": 2.67}, "neighbours": {"K1": "14 H at 2.90 to 3.01 Å", "K2": "14 H (8 at 2.67, 2 at 2.88 and 4 at 3.08 Å)", "Re1 and Re2": "9 H at 1.67 to 1.70 Å [ReH₉ tricapped trigonal prism]", "H1": "1 Re at 1.67 Å and 2 K at 2.88 Å", "H2 and H4": "1 Re at 1.69 to 1.70 Å and 3 K at 2.67 to 2.99 Å", "H3": "1 Re at 1.67 Å and 4 K (2 at 3.01 and 2 at 3.08 Å)"}, "shortest_distances_of_other_pairs_Å": {"K–Re": 3.55}, "lowest_mixture_of_other_formulas": [{"formula": "K3ReH8", "space_group": "I-42m", "share_of_atoms": 0.667, "formation_energy_eV_per_atom": -0.326, "structure_is_from": "Alexandria"}, {"formula": "H2", "share_of_atoms": 0.306}, {"formula": "Re", "share_of_atoms": 0.028}], "energy_above_that_mixture_meV_per_atom": -109}, "measured": ["Measured at an unlisted temperature: a = 9.599 Å and c = 5.549 Å (Bronger et al., Zeitschrift für anorganische und allgemeine Chemie 625, 1143, 1999; COD 1520899). The relaxed volume is 2.5% smaller. In the measured cell, the relaxed fractional coordinates put every atom within 0.05 Å of its measured place.", "The measured highest Raman-active phonon that isn't an LO mode is 1994 cm⁻¹, at room temperature, by Raman spectroscopy, on a powder (Wanene, thesis, 2011).", "Measured: density 3.07 g/cm³.", "Measured: density 3.07 g/cm³ (single crystal, observed density).", "Measured: volume 12.30 Å³/atom (diffraction)."], "structure": {"cell": {"a": 9.508, "c": 5.516}, "sites": [["K", "3f", 0.408, 0, 0], ["K", "3g", 0.7372, 0, 0.5], ["Re", "1a", 0, 0, 0], ["Re", "2d", "1/3", "2/3", 0.5], ["H", "3f", 0.8241, 0, 0], ["H", "6i", 0.1271, 0, 0.2155], ["H", "6k", 0.1435, 0.51, 0.5], ["H", "12l", 0.2228, 0.6909, 0.2786]], "relaxed_in": "r²SCAN", "before_relaxation": {"source": "a measured one from the Crystallography Open Database", "space_group": "P-62m", "cell": {"a": 9.599, "c": 5.549}, "sites": [["K", "3f", 0.4124, 0, 0], ["K", "3g", 0.7373, 0, 0.5], ["Re", "1a", 0, 0, 0], ["Re", "2d", "1/3", "2/3", 0.5], ["H", "3f", 0.825, 0, 0], ["H", "6i", 0.1288, 0, 0.2077], ["H", "6k", 0.1442, 0.5127, 0.5], ["H", "12l", 0.2238, 0.6916, 0.2805]]}}, "notes_on_the_results": {"notes": ["The relaxed crystal is itself among the listed phases, one from the Materials Project, and the Materials Project or the COD lists a sample in its space group.", "No moments survive from a start with parallel spins.", "The band gap is indirect, from L to K. The least direct gap lies at H."]}, "run_times": {"relaxation_and_ground_state": ["The learned potential PET-MAD, first guess at the structure, which DFT may not use (36 atoms): 11 s on 4 vCPUs (AMD EPYC).", "r²SCAN single point, 2 runs (36 atoms): 12 s (16 k-points) and 37 s (36 k-points, spin-polarised) on 4 vCPUs (AMD EPYC).", "r²SCAN single point (36 atoms, 112 k-points): 9 s on 16 vCPUs (AMD EPYC).", "r²SCAN relaxation (36 atoms, 36 k-points, 4 steps): 9 s on 16 vCPUs (AMD EPYC).", "r²SCAN single point with band energies, 2 runs (36 atoms, 36 k-points): 12 s (bands at 34 k-points) and 17 s (bands at 47 k-points) on 16 vCPUs (AMD EPYC).", "r²SCAN+SOC single point with band energies, 2 runs (36 atoms, 16 k-points): 16 s (bands at 10 k-points) and 26 s (with a search for the band edges over many further k-points) on 16 vCPUs (AMD EPYC).", "Together these used 28 vCPU-minutes."]}}